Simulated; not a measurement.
{"formula": "ScRu4ZnGa2", "space_group": "P4/mmm", "property": "Bader charges", "method": {"name": "r²SCAN, with Bader's analysis of the density", "program": "our DFT code", "known_error": "In our tests on over 100 crystals, our DFT code's and VASP's mean charges of an element differed by 0.01 e in the median, and by about 0.3 e at most, in perchlorates, where our DFT code's match a calculation with all the electrons."}, "notes": ["Sites are numbered by element in the order of the structure's list, and are given only where an element's atoms differ by 0.05 e or more.", "A Bader charge is not an oxidation state: in a salt it's usually smaller, and in an alloy it also counts how the atoms share the space.", "Our own script averages the atoms' charges, and gives any maximum of the density on a bond between two like atoms of a non-metal or metalloid to those atoms.", "Electrons between the atoms, as in an electride, count as an atom's unless the density has a maximum there."], "caution": "The crystal's structure or ground state is in some doubt; see the notes after the results.", "structure": {"cell": {"a": 4.309, "c": 6.103}, "sites": [["Sc", "1a", 0, 0, 0], ["Ru", "4i", 0, 0.5, 0.2653], ["Zn", "1d", 0.5, 0.5, 0.5], ["Ga", "1b", 0, 0, 0.5], ["Ga", "1c", 0.5, 0.5, 0]], "relaxed_in": "r²SCAN", "starting_structure": "a calculated one from the Open Quantum Materials Database"}, "values": {"mean_charges_e": {"Sc": 1.51, "Ru": -0.61, "Zn": 0.3, "Ga": 0.32}, "charges_of_unlike_sites_e": {"Ga1": 0.44, "Ga2": 0.19}, "mean_basin_volumes_Å3": {"Sc": 9.2, "Ru": 17.3, "Zn": 10.7, "Ga": 12.2}}, "ground_state": {"method": "r²SCAN", "program": "our DFT code", "energy_above_hull_meV_per_atom": 69, "magnetic_order": "ferromagnetic"}, "notes_on_the_results": {"notes": ["The remaining notes are on the crystal's structure and ground state.", "DFT often gives a metal weak moments that the real one lacks, so this one's may not be real.", "The ground state leaves out spin–orbit coupling, which is strong on Ru, and can change or remove the moments, and with them the order and any gap."]}, "run_times": {"this_property": ["Our DFT code, r²SCAN single point with Bader charges (8 atoms, 768 k-points, spin-polarised): 94 s on 4 vCPUs (Intel Xeon)."]}}